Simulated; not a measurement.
{"material": "amorphous SiO₂/largely crystalline HfO₂ with an oxide layer of 50% Lu and 50% Yb", "family": "dipole layers between amorphous silica and largely crystalline hafnia", "design": {"dopant": "Lu", "codopant": "Yb", "share": 50}, "added_cations_1e14_per_cm2": {"Lu": 3.63, "Yb": 3.63}, "method": "Learned potentials made this structure. NEP89 quenched the two films, and PET-MAD relaxed them, and then, with every mass set to 25 u, melted the middle of the stack at 5000 K, held it at 3200 K for 4.5 ps, cooled it to 1400 K in 9 ps and then to 100 K, and relaxed it. r²SCAN in VASP at 420 eV (PAW, Γ point, dipole correction) then relaxed it for up to 12 steps, towards 0.12 eV/Å. Atoms tagged 0 stayed where the potentials put them, and those tagged 2 moved as one body. A threshold shift is the vacuum step of a blank, which is the same stack with a layer of HfO₂, less this stack's. The learned potential is poor for open 4f shells, so it melted Lu in place of Yb, and only the DFT relaxation tells the two apart. There Yb is trivalent, with its 4f electrons held in the core, so their levels are left out of the gap. Our DFT code has no PAW file of Eu, Gd or Yb with 4f in the core, so VASP calculated these cells. The undoped ones are our DFT code's.", "check_against_measurements": "This method missed its check: for six elements, differences between mean shifts were 0.32 V off, where 0.25 was allowed and predicting no change gives 0.44. That supports a large change's direction, and not its size. The other quantities are unchecked. No measured shift was compared for Lu. No measured shift was compared for Yb.", "limits": "There is no silicon channel, gate metal or fixed charge, and the layer was put at the interface by hand. The potentials have no explicit long-range electrostatics. PET-MAD's energies favour large dipoles more than r²SCAN's do, so it probably exaggerates differences between layers. The slab's free faces can set its gap. The melt's height is fixed by an assumed volume for each oxide, which the added thickness mostly repeats.", "note": "This is one small glass. Its step scatters from glass to glass by 0.6 to 1.2 V, depending on the layer, so only the mean of many is a prediction. A state's shares are of its weight inside VASP's PAW spheres, and another division would give other shares.", "zero_of_the_shifts": "The blank only adds HfO₂ to HfO₂, which should shift nothing, yet its vacuum step lies 0.26 ± 0.05 V from that of the stack with no layer, for an unknown cause. So the zero of these shifts is unsure by about that much, and those from the blank were mostly more negative than the measured ones.", "threshold_shift_of_all_cells_V": {"mean": -0.288, "standard_error": 0.083, "cells": 128, "mean_from_the_stack_with_no_layer": -0.023}, "r2SCAN": {"vacuum_step_hafnia_less_silica_eV": -2.538, "slab_gap_eV": 3.354, "highest_filled_state_shares": {"Si": 0.01, "O": 0.95, "Hf": 0.0, "Yb": 0.0, "Lu": 0.04}, "lowest_empty_state_shares": {"Si": 0.0, "O": 0.14, "Hf": 0.85, "Yb": 0.0, "Lu": 0.0}, "threshold_shift_V": 0.933, "largest_force_left_eV_per_angstrom": 0.431, "dopants": {"Lu": {"effective_coordination_number": 5.17, "oxygen_bond_angstrom": 2.147, "share_of_its_oxygens_on_Si": 0.43, "share_of_its_oxygens_on_Hf": 0.65}, "Yb": {"effective_coordination_number": 4.85, "oxygen_bond_angstrom": 2.167, "share_of_its_oxygens_on_Si": 0.57, "share_of_its_oxygens_on_Hf": 0.52}}, "Si_O_Si_bridges": 37, "oxygens_on_one_Si": 22, "O_O_bonds": 0}, "structure_from_the_learned_potentials": {"cell_angstrom": [10.5, 10.5, 29.0], "elements": "Si Si O O Si O O Si O Si Si Si O O O O Si Si O O O O Si O O O O O Si O Si O O O O O Si O Si O Si O O O O O O O O O Si O Si Si Si Si O Si O O O O O Si Si O O O O O O Si O Hf O Hf O O O O O O O O O Hf O Hf Hf O O O O O O Hf Hf O Hf Hf O O O O O O Hf Hf O Hf Hf Hf O O Hf O Hf O O Hf O Hf O O Hf Hf O Hf O O O O O O Hf O O O O Hf O Hf O O O Yb O Lu O O O O Lu O Yb O Lu Yb O O O Yb O Lu", "tags": "01100001000110100010110101011010010101101011100000010111000111101101010122212111112121121221121211112112222111212221222222221211222111221122111111111111111111111111", "positions_angstrom": [[4.136, 7.156, 6.317], [7.098, 1.582, 12.305], [5.585, 1.814, 12.732], [8.192, 3.64, 8.635], [0.783, 10.255, 5.969], [3.46, 0.611, 9.001], [5.888, 6.121, 8.536], [3.606, 9.13, 12.556], [10.328, 5.417, 7.914], [1.398, 2.364, 6.463], [1.23, 7.497, 5.888], [1.365, 5.852, 15.551], [7.215, 0.064, 11.65], [1.045, 3.868, 6.039], [2.624, 5.436, 11.51], [9.166, 0.664, 8.834], [3.33, 0.616, 7.394], [4.938, 7.411, 8.932], [2.548, 8.0, 12.066], [4.761, 0.127, 6.855], [0.743, 4.074, 12.922], [4.718, 5.482, 18.196], [5.347, 4.935, 7.514], [3.19, 10.45, 11.685], [4.253, 4.158, 8.423], [9.877, 5.568, 18.026], [7.31, 9.97, 7.07], [1.41, 6.842, 9.836], [6.805, 9.034, 12.059], [4.71, 5.647, 6.198], [7.637, 3.88, 10.188], [0.608, 2.029, 7.844], [0.932, 1.259, 5.334], [1.106, 0.386, 9.969], [3.703, 7.352, 7.876], [3.705, 2.298, 15.381], [5.804, 9.42, 7.138], [2.878, 2.254, 10.967], [3.649, 1.667, 16.803], [8.168, 1.87, 6.689], [0.032, 1.452, 9.267], [9.794, 10.191, 6.565], [7.979, 2.645, 11.327], [8.166, 1.716, 13.59], [8.284, 5.294, 10.689], [0.265, 6.257, 5.445], [1.03, 7.616, 7.518], [5.348, 8.243, 6.07], [2.071, 10.156, 6.987], [5.714, 8.797, 8.642], [7.937, 3.423, 7.062], [10.39, 2.549, 10.402], [8.584, 0.428, 7.312], [2.627, 0.792, 10.369], [2.619, 6.923, 10.867], [8.646, 6.89, 10.785], [6.418, 3.913, 6.885], [10.377, 4.962, 6.352], [2.784, 7.264, 5.46], [4.151, 7.112, 10.316], [9.6, 7.109, 12.043], [6.071, 3.907, 10.405], [3.498, 3.786, 13.005], [0.256, 6.779, 8.683], [2.202, 4.712, 12.97], [5.178, 8.87, 12.259], [2.973, 2.084, 6.764], [9.405, 7.322, 9.392], [0.846, 8.879, 5.118], [7.331, 7.897, 10.999], [8.918, 4.305, 6.107], [0.466, 0.34, 14.949], [3.634, 0.384, 23.818], [10.254, 7.382, 22.354], [6.12, 2.132, 22.054], [8.621, 5.671, 19.757], [6.118, 5.632, 22.062], [2.226, 0.45, 19.844], [5.101, 9.238, 18.64], [7.522, 0.365, 19.708], [10.266, 6.079, 15.196], [10.333, 2.214, 18.333], [0.869, 9.13, 22.062], [7.468, 7.4, 19.876], [0.866, 5.633, 22.068], [8.619, 5.516, 16.35], [1.82, 5.929, 19.012], [2.341, 2.133, 23.446], [6.268, 0.298, 18.094], [8.883, 3.881, 23.823], [8.843, 2.138, 21.859], [1.075, 1.231, 13.71], [10.028, 0.4, 20.162], [3.596, 2.139, 21.862], [4.381, 7.343, 20.16], [10.254, 3.882, 22.351], [3.516, 2.091, 19.749], [4.773, 0.516, 20.238], [0.896, 4.041, 18.47], [8.753, 2.135, 19.676], [6.119, 9.131, 22.059], [7.364, 5.646, 17.952], [1.43, 4.605, 16.573], [3.595, 9.13, 21.866], [3.632, 3.882, 23.821], [8.841, 5.631, 21.866], [2.34, 5.631, 23.451], [3.114, 8.935, 16.118], [2.301, 3.685, 19.853], [8.645, 9.109, 19.648], [2.34, 9.13, 23.45], [0.845, 0.406, 18.354], [8.883, 0.385, 23.813], [8.881, 7.382, 23.824], [7.589, 9.13, 23.447], [10.014, 7.394, 20.133], [10.257, 0.382, 22.346], [6.441, 3.881, 23.872], [3.591, 5.631, 21.864], [7.591, 2.133, 23.443], [3.631, 7.381, 23.819], [5.007, 0.383, 22.348], [6.444, 0.384, 23.872], [1.191, 3.88, 23.878], [3.549, 5.449, 19.78], [7.589, 5.631, 23.449], [2.223, 5.797, 14.187], [8.018, 1.882, 15.662], [1.194, 0.383, 23.872], [1.191, 7.384, 23.882], [6.441, 7.382, 23.875], [7.902, 7.115, 15.532], [4.822, 2.131, 17.968], [10.075, 4.005, 20.161], [5.003, 3.882, 22.347], [8.843, 9.128, 21.864], [9.836, 1.243, 15.756], [10.064, 9.314, 18.172], [0.869, 2.134, 22.059], [5.004, 7.38, 22.348], [4.064, 0.1, 16.815], [3.576, 9.315, 19.806], [1.795, 7.286, 16.247], [7.592, 3.862, 19.884], [2.31, 8.918, 18.257], [6.145, 3.867, 18.363], [6.677, 0.444, 16.014], [4.067, 3.931, 10.456], [4.82, 3.755, 20.191], [7.375, 9.062, 17.724], [7.445, 8.754, 13.53], [3.383, 9.47, 14.129], [5.893, 7.319, 18.34], [4.878, 8.002, 16.252], [6.67, 8.837, 15.546], [2.371, 2.01, 17.806], [9.395, 7.743, 13.951], [10.156, 2.433, 12.436], [10.329, 9.471, 14.421], [1.477, 10.448, 16.215], [7.567, 2.097, 17.848], [3.533, 1.774, 13.329], [7.819, 3.862, 15.721], [0.698, 7.478, 18.211]]}, "structure_after_r2SCAN": {"cell_angstrom": [10.5, 10.5, 29.0], "elements": "Si Si O O Si O O Si O Si Si Si O O O O Si Si O O O O Si O O O O O Si O Si O O O O O Si O Si O Si O O O O O O O O O Si O Si Si Si Si O Si O O O O O Si Si O O O O O O Si O Hf O Hf O O O O O O O O O Hf O Hf Hf O O O O O O Hf Hf O Hf Hf O O O O O O Hf Hf O Hf Hf Hf O O Hf O Hf O O Hf O Hf O O Hf Hf O Hf O O O O O O Hf O O O O Hf O Hf O O O Yb O Lu O O O O Lu O Yb O Lu Yb O O O Yb O Lu", "tags": "01100001000110100010110101011010010101101011100000010111000111101101010122212111112121121221121211112112222111212221222222221211222111221122111111111111111111111111", "positions_angstrom": [[4.136, 7.156, 6.317], [7.196, 1.519, 12.197], [5.679, 1.688, 12.633], [8.192, 3.64, 8.635], [0.783, 10.255, 5.969], [3.46, 0.611, 9.001], [5.888, 6.121, 8.536], [3.697, 9.092, 12.511], [10.328, 5.417, 7.914], [1.398, 2.364, 6.463], [1.23, 7.497, 5.888], [1.608, 5.951, 15.391], [7.322, 0.024, 11.497], [1.045, 3.868, 6.039], [2.674, 5.398, 11.4], [9.166, 0.664, 8.834], [3.33, 0.616, 7.394], [4.938, 7.411, 8.932], [2.613, 7.928, 12.135], [4.761, 0.127, 6.855], [0.935, 4.035, 12.919], [4.972, 5.623, 17.984], [5.347, 4.935, 7.514], [3.241, 10.35, 11.581], [4.253, 4.158, 8.423], [10.14, 5.708, 17.823], [7.31, 9.97, 7.07], [1.404, 6.881, 9.851], [6.896, 9.019, 11.962], [4.71, 5.647, 6.198], [7.637, 3.851, 10.165], [0.608, 2.029, 7.844], [0.932, 1.259, 5.334], [1.079, 0.349, 9.969], [3.703, 7.352, 7.876], [3.871, 2.297, 15.205], [5.804, 9.42, 7.138], [2.851, 2.193, 10.98], [3.851, 1.771, 16.662], [8.168, 1.87, 6.689], [0.038, 1.44, 9.248], [9.794, 10.191, 6.565], [8.037, 2.605, 11.247], [8.265, 1.673, 13.489], [8.281, 5.256, 10.667], [0.265, 6.257, 5.445], [1.03, 7.616, 7.518], [5.348, 8.243, 6.07], [2.071, 10.156, 6.987], [5.714, 8.797, 8.642], [7.937, 3.423, 7.062], [10.456, 2.572, 10.357], [8.584, 0.428, 7.312], [2.607, 0.743, 10.348], [2.637, 6.923, 10.855], [8.656, 6.836, 10.741], [6.418, 3.913, 6.885], [10.377, 4.962, 6.352], [2.784, 7.264, 5.46], [4.158, 7.19, 10.321], [9.623, 6.999, 11.998], [6.073, 3.855, 10.394], [3.701, 3.758, 12.831], [0.256, 6.779, 8.683], [2.395, 4.673, 12.882], [5.282, 8.855, 12.257], [2.973, 2.084, 6.764], [9.404, 7.315, 9.374], [0.846, 8.879, 5.118], [7.345, 7.83, 10.945], [8.918, 4.305, 6.107], [0.669, 0.379, 14.838], [3.916, 0.534, 23.576], [10.536, 7.532, 22.112], [6.402, 2.282, 21.812], [8.892, 5.802, 19.541], [6.4, 5.781, 21.819], [2.508, 0.576, 19.627], [5.472, 9.345, 18.549], [7.807, 0.508, 19.528], [10.514, 6.174, 15.021], [10.563, 2.357, 18.135], [1.151, 9.28, 21.82], [7.751, 7.529, 19.638], [1.148, 5.783, 21.826], [8.87, 5.633, 16.176], [2.063, 6.049, 18.822], [2.623, 2.283, 23.204], [6.488, 0.434, 17.966], [9.165, 4.031, 23.581], [9.125, 2.287, 21.617], [1.261, 1.25, 13.589], [10.304, 0.56, 19.95], [3.878, 2.289, 21.62], [4.667, 7.467, 19.951], [10.536, 4.032, 22.109], [3.765, 2.241, 19.539], [5.056, 0.696, 19.99], [1.168, 4.165, 18.289], [9.002, 2.279, 19.468], [6.401, 9.281, 21.817], [7.626, 5.745, 17.767], [1.681, 4.713, 16.422], [3.877, 9.28, 21.624], [3.914, 4.032, 23.579], [9.123, 5.781, 21.624], [2.622, 5.781, 23.209], [3.33, 9.037, 16.035], [2.576, 3.832, 19.66], [8.893, 9.246, 19.413], [2.622, 9.28, 23.207], [1.079, 0.566, 18.19], [9.165, 0.534, 23.571], [9.163, 7.532, 23.582], [7.871, 9.28, 23.205], [10.28, 7.526, 19.922], [10.539, 0.532, 22.104], [6.723, 4.031, 23.63], [3.873, 5.781, 21.622], [7.873, 2.283, 23.201], [3.913, 7.531, 23.577], [5.289, 0.532, 22.106], [6.726, 0.534, 23.63], [1.473, 4.03, 23.636], [3.802, 5.599, 19.557], [7.871, 5.78, 23.207], [2.51, 5.769, 14.074], [8.214, 1.975, 15.528], [1.476, 0.533, 23.63], [1.473, 7.534, 23.64], [6.723, 7.532, 23.633], [8.159, 7.268, 15.443], [5.04, 2.311, 17.754], [10.346, 4.154, 19.953], [5.285, 4.032, 22.105], [9.125, 9.278, 21.622], [10.006, 1.28, 15.599], [10.353, 9.436, 18.005], [1.151, 2.284, 21.817], [5.286, 7.53, 22.106], [4.23, 0.195, 16.839], [3.865, 9.455, 19.575], [2.03, 7.389, 16.075], [7.868, 4.002, 19.695], [2.599, 8.942, 18.108], [6.394, 3.999, 18.173], [6.81, 0.607, 15.89], [4.08, 3.858, 10.421], [5.084, 3.911, 19.976], [7.667, 9.246, 17.539], [7.646, 8.814, 13.395], [3.514, 9.559, 14.062], [6.16, 7.424, 18.13], [5.124, 8.175, 16.144], [6.928, 9.003, 15.397], [2.578, 2.172, 17.653], [9.576, 7.818, 13.826], [10.272, 2.454, 12.377], [10.569, 9.489, 14.329], [1.694, 10.557, 16.112], [7.794, 2.237, 17.682], [3.619, 1.72, 13.191], [8.158, 3.956, 15.516], [0.952, 7.592, 18.048]]}, "run_times": ["melt and quench of 2 cells with the learned potential PET-MAD, 64 runs (164 atoms): 2,031 to 5,452 s each on 4 vCPUs (AMD EPYC, Intel Xeon).", "r²SCAN relaxation in VASP, 128 runs (164 atoms): 2,058 to 8,592 s each on 16 vCPUs (AMD EPYC, Intel Xeon).", "HSE06 single point in VASP, 4 runs (164 atoms): 1,301 to 2,022 s each on 16 vCPUs (AMD EPYC, Intel Xeon)."]}